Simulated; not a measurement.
{"formula": "AgSnVO5", "space_group": "C2/c", "property": "Seebeck coefficient against doping and temperature", "of": {"carriers": "electrons"}, "method": {"name": "Boltzmann equation at a constant relaxation time, on r²SCAN's bands with spin–orbit coupling", "program": "The DFT code and BoltzTraP2 26.3.1", "known_error": "In our only tests with gaps over 1 eV in r²SCAN, on three oxides and TiCoSb, whose gaps reach 2.2 eV, it fell short of all 14 measured coefficients, typically by a third."}, "notes": ["BoltzTraP2 interpolated the bands from 122 k-points that symmetry leaves distinct, and misses further points near the edges by about 1 meV.", "Each mass is that of one parabolic band with as many electrons and the same conductivity or Seebeck coefficient.", "The values without an axis are for grains of all orientations side by side. In so low a symmetry the axes are the conductivity's principal ones, which are found anew at each doping and temperature.", "While one sign of carrier conducts, the coefficient depends on how the relaxation time changes with energy, and not on its length. The second set of values has scattering in proportion to the density of states, which in doped crystals missed measurements by more, nearly always falling short, and sometimes had the wrong sign.", "The highest power factor is sought among the dopings of 10¹⁷ to 10²¹ per cm³ that give the coefficient the carriers' own sign, and leave the Fermi level within 0.5 eV of the gap.", "Doping only moves the Fermi level in the static crystal's bands, which is crude at 10²¹ per cm³. Phonon drag and polarons are left out, and whether the crystal can be so doped or so heated isn't calculated.", "The remaining notes are on the crystal's structure and ground state.", "r²SCAN puts Cu's and Ag's filled d levels too high, so such a compound's gap is typically 0.8 to 1.5 eV too narrow, and can close."], "caution": "Some of these results are doubtful; see the notes after them.", "structure": {"cell": {"a": 7.106, "b": 9.016, "c": 7.356, "beta": 113.69}, "sites": [["Ag", "4e", 0, 0.3307, 0.25], ["Sn", "4a", 0, 0, 0], ["V", "4e", 0, 0.6734, 0.25], ["O", "4e", 0, 0.0801, 0.25], ["O", "8f", 0.0937, 0.2123, 0.6206], ["O", "8f", 0.1925, 0.4366, 0.9112]], "relaxed_in": "r²SCAN", "starting_structure": "a calculated one from the Alexandria database"}, "values": {"net_doping_per_cm3": [1e+18, 1e+19, 1e+20, 1e+21], "seebeck_coefficient_microvolt_per_K": {"300 K": [-528, -332, -150, -40], "600 K": [-619, -421, -229, -75], "900 K": [-669, -471, -276, -100]}, "seebeck_coefficient_with_scattering_by_density_of_states_microvolt_per_K": {"300 K": [-478, -283, -111, -19], "600 K": [-567, -370, -181, -37], "900 K": [-616, -418, -224, -55]}, "seebeck_coefficient_by_axis_microvolt_per_K": {"best conducting": {"300 K": [-528, -331, -150, -40], "600 K": [-618, -420, -228, -74], "900 K": [-667, -469, -274, -98]}, "second": {"300 K": [-529, -332, -150, -39], "600 K": [-618, -420, -228, -74], "900 K": [-668, -470, -275, -100]}, "third": {"300 K": [-529, -332, -151, -43], "600 K": [-621, -423, -232, -80], "900 K": [-673, -476, -281, -107]}}, "conductivity_over_relaxation_time_1e18_per_ohm_m_s": {"300 K": [0.022, 0.22, 2.1, 18], "600 K": [0.021, 0.21, 2.0, 18], "900 K": [0.019, 0.19, 1.9, 16]}, "conductivity_over_relaxation_time_by_axis_1e18_per_ohm_m_s": {"best conducting": {"300 K": [0.027, 0.27, 2.6, 22], "600 K": [0.025, 0.25, 2.5, 21], "900 K": [0.023, 0.23, 2.3, 20]}, "second": {"300 K": [0.024, 0.24, 2.4, 21], "600 K": [0.023, 0.23, 2.3, 20], "900 K": [0.022, 0.21, 2.1, 18]}, "third": {"300 K": [0.014, 0.14, 1.4, 12], "600 K": [0.013, 0.13, 1.3, 12], "900 K": [0.013, 0.13, 1.2, 11]}}, "undoped_seebeck_coefficient_microvolt_per_K": {"900 K": -772}, "undoped_seebeck_coefficient_with_scattering_by_density_of_states_microvolt_per_K": {"900 K": -889}, "undoped_seebeck_coefficient_by_axis_microvolt_per_K": {"best conducting": {"900 K": -704}, "second": {"900 K": -882}, "third": {"900 K": -700}}, "undoped_conductivity_over_relaxation_time_1e18_per_ohm_m_s": {"900 K": 0.00076}, "undoped_conductivity_over_relaxation_time_by_axis_1e18_per_ohm_m_s": {"best conducting": {"900 K": 0.00088}, "second": {"900 K": 0.00087}, "third": {"900 K": 0.00052}}, "undoped_carriers_of_each_sign_per_cm3": {"900 K": 3.6e+16}, "fermi_level_above_the_conduction_band_bottom_eV": {"300 K": [-0.09, -0.03, 0.05, 0.25], "600 K": [-0.24, -0.12, 0.01, 0.24], "900 K": [-0.42, -0.24, -0.05, 0.22]}, "conductivity_mass_in_electron_masses": {"300 K": [1.3, 1.3, 1.3, 1.5], "600 K": [1.4, 1.4, 1.4, 1.6], "900 K": [1.5, 1.5, 1.5, 1.7]}, "seebeck_mass_in_electron_masses": {"300 K": [1.3, 1.3, 1.3, 1.4], "600 K": [1.3, 1.3, 1.3, 1.3], "900 K": [1.3, 1.3, 1.3, 1.2]}, "highest_power_factor_over_relaxation_time_1e10_W_per_m_K2_s": {"300 K": 4.8, "600 K": 13, "900 K": 20}, "doping_at_that_power_factor_per_cm3": {"300 K": 1e+20, "600 K": 3e+20, "900 K": 4e+20}, "seebeck_coefficient_at_that_power_factor_microvolt_per_K": {"300 K": -132, "600 K": -143, "900 K": -160}, "gap_of_these_bands_eV": 1.58}, "ground_state": {"method": "r²SCAN", "program": "dft", "energy_above_hull_meV_per_atom": 33, "magnetic_order": "none"}, "notes_on_the_results": {"notes": ["The bands have a gap of 1.58 eV, against a gap of 1.62 eV without spin–orbit coupling.", "Within 0.3 eV of their bottom, the conduction bands have minima at the zone-boundary point k = (0, 1, 0) (one valley). Here k is in the reciprocal axes of the conventional cell. Valleys with a barrier of under 15 meV between them count as one.", "The undoped values hang on the gap, and the coefficient above all on the assumption that electrons and holes have the same relaxation time. At 900 K they hold only for a perfect crystal, since a real one's defects can outnumber so few carriers. At 900 K the coefficient can be tens of μV/K off, since the sums count no state over 18 kT from the Fermi level. At 300 and 600 K the gap is too wide for the sums to give them."]}, "run_times": {"this_property": ["r²SCAN+SOC single point with band energies, 2 runs (16 atoms, 45 k-points): 41 s (bands at 54 k-points) and 85 s (bands at 108 k-points) on 16 vCPUs (Intel Xeon).", "BoltzTraP2, band interpolation and Boltzmann transport (16 atoms, 12 bands, 122 irreducible k-points): 6 s on 4 vCPUs (AMD EPYC).", "BoltzTraP2, band interpolation and search for valleys (16 atoms, 12 bands, 122 irreducible k-points): 2 s on 4 vCPUs (AMD EPYC).", "Together these used 34 vCPU-minutes."]}}